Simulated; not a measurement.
{"formula": "Cd4Te3Se", "space_group": "R3m", "property": "point defect", "of": {"defect": "In on Cd's site", "site": ["Cd", "3a", 0, 0, 0.7424]}, "method": {"name": "r²SCAN+rVV10 supercell at one k-point, searched from several starting structures in PBEsol, corrected for its size, and set against HSE06's band edges", "program": "VASP 6.6.1, with our DFT code for the band edges and the permittivity, and pydefect 0.10.1 for the correction", "known_error": "Twenty donors' levels were 0.15 eV from measured ones on average, but the seven deeper than 0.1 eV were 0.4 off and the worst 1.4; formation energies were 0.5 eV off for Schottky and Frenkel pairs, nearly all in halides, and a like calculation of neutral oxygen vacancies was 0.8 eV off."}, "notes": ["Only the nearest neighbours are listed, so longer bonds may be left out.", "The remaining notes are on the crystal's structure and ground state.", "Without spin–orbit coupling, a narrow gap in r²SCAN+rVV10 of a compound of Sb, Te, Hg or Tl can be too wide as well as too narrow.", "With spin–orbit coupling a gap in r²SCAN+rVV10 is usually too narrow, so it needn't be nearer the real one than the gap without."], "caution": "Some of these results are doubtful; see the notes after them.", "structure": {"cell": {"a": 4.536, "c": 44.43}, "sites": [["Cd", "3a", 0, 0, 0], ["Cd", "3a", 0, 0, 0.2473], ["Cd", "3a", 0, 0, 0.4948], ["Cd", "3a", 0, 0, 0.7424], ["Te", "3a", 0, 0, 0.184], ["Te", "3a", 0, 0, 0.4315], ["Te", "3a", 0, 0, 0.9364], ["Se", "3a", 0, 0, 0.6829]], "relaxed_in": "r²SCAN+rVV10", "starting_structure": "a calculated one from the Alexandria database"}, "values": {"host_band_gap_eV": 1.19, "stable_charges": [1, 0], "transition_levels": [{"charges": "+1/0", "above_valence_band_eV": 1.18, "below_conduction_band_eV": 0.01, "kind": "shallow donor"}], "formation_energy_with_fermi_level_at_valence_band_top_eV": {"+1": -0.79, "0": 0.39}, "formation_energy_with_fermi_level_in_mid_gap_eV": -0.2, "growth_for_these_energies": {"favours_the_defect": "most", "chemical_potentials_from_elements_at_0_K_eV": {"In": 0.0, "Cd": -0.14}, "in_equilibrium_with": ["the phases into which the crystal would decompose, in its place", "solid CdTe from the Materials Project", "solid InSe from the Materials Project"]}}, "ground_state": {"method": "r²SCAN+rVV10", "program": "our DFT code", "energy_above_hull_meV_per_atom": 14, "magnetic_order": "none"}, "notes_on_the_results": {"notes": ["Charges from +1 to −1 were calculated, in a supercell of 56 atoms whose images lie 12.0 Å apart. There, at one mean-value k-point, away from Γ, VASP relaxed eleven defect structures with PBEsol, and then, with r²SCAN+rVV10, the best at each charge that the defect held. A relaxation stops, often at its first step in the second functional, once it is predicted to gain under 4 meV more in the first or 8 meV in the second, and that gain is counted. One that runs out of steps may have up to 50 meV left. The size correction (after Kumagai and Oba) uses a static permittivity of 10.5 to 10.6 by axis. Of three sites it is on the one that is lowest at a charge of +1, by 0.04 and 0.14 eV in PBEsol. Its other charges were started only there, and on another site its levels may differ. Of the four sites that Cd has, only three were calculated.", "Aligned by the mean electrostatic potential, HSE06's valence-band top lies 0.22 eV below r²SCAN+rVV10's, and its conduction-band bottom 0.21 eV above r²SCAN+rVV10's, whose gap is 0.76 eV with the supercell's settings. These values leave out spin–orbit coupling, which narrows the ground state's gap by 0.26 eV. Unless it is said below, a deep level stays put while those edges move, so its depth changes by that edge's shift.", "The level (+1/0) is shallow: no deeper state of its electron was found by a search that began in PBEsol, and a hydrogen-like model with a calculated band mass of 0.12 free-electron masses binds it by roughly 0.014 eV.", "At a charge of +1, it has 1 Se at 2.61 Å and 3 Te at 2.78 Å, where Cd had 1 Se at 2.64 Å and 3 Te at 2.80 Å.", "These energies put the crystal 14 meV per atom above its competing phases of other formulas, which is within the functional's error, so it is taken as level with them, which narrows the chemical potentials' range or fixes them.", "At a charge of −1 the extra electrons spread widely from each of the search's usual starting structures that settled in PBEsol, whose conduction band lies too low. So four distorted starting structures were relaxed again at a k-point where that band lies 0.48 eV higher. The lowest structure that kept those electrons localised was relaxed in r²SCAN+rVV10 at the usual k-point, and kept them there too.", "With the Fermi level at the valence-band top, the formation energy is 2.47 eV at a charge of −1. By these runs that charge is never stable, and in a larger cell the defect may not keep it.", "With the Fermi level less than 0.79 eV above the valence-band top its energy is below zero, so it would form until it had pushed the Fermi level back.", "The remaining notes are on the crystal's structure and ground state.", "Another structure of this formula, one from the Materials Project in space group Pmm2, lies 6 meV per atom below the crystal."]}, "run_times": {"this_property": ["Our DFT code, r²SCAN single point, 2 runs (8 atoms): 11 s (49 k-points) and 16 s (128 k-points) on 4 vCPUs (AMD EPYC).", "Our DFT code, r²SCAN single point with band energies, 3 runs (8 atoms, 100 k-points): from 12 s (bands at 3 k-points) to 24 s (bands at 59 k-points) on 4 vCPUs, summing to 59 s.", "Our DFT code, HSE06 single point (8 atoms, 100 k-points): 95 s on 16 vCPUs (AMD EPYC).", "Our DFT code, r²SCAN DFPT Γ-point phonons, permittivity and Born charges with their ground state (8 atoms, 100 k-points, 675-point k-mesh for the density and further k-points of its own for the field's response): 1.9 min on 16 vCPUs (AMD EPYC).", "pydefect, finite-size charge corrections, 14 runs: 2 to 4 s each on 4 vCPUs, summing to 36 s.", "Its runs, timed or not, include those on the perfect crystal, and any on an element, but not those behind its hull of competing phases."]}}